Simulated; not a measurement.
{"formula": "Li3BS3", "space_group": "Pnma", "property": "point defect", "of": {"defect": "interstitial Li"}, "method": {"name": "DD-RSH-CAM supercell at one k-point, with the atoms held where r²SCAN left them after a search in PBEsol, and corrected for its size", "program": "VASP 6.6.1, with our DFT code for the band gap and the permittivities, and pydefect 0.10.1 for the correction"}, "notes": ["Charges from +1 to −1 were calculated, in a supercell of 56 atoms whose images lie 10.2 Å apart. There, at one mean-value k-point, away from Γ, VASP relaxed seven defect structures with PBEsol, and then, with r²SCAN, the best at each charge that the defect held. A relaxation stops, often at its first step in the second functional, once it is predicted to gain under 4 meV more in the first or 8 meV in the second, and that gain is counted. One that runs out of steps may have up to 50 meV left. The size correction (after Kumagai and Oba) uses a static permittivity of 5.4 to 7.3 by axis.", "VASP then ran DD-RSH-CAM on four of the defect's structures and on the perfect cell, with the atoms held. Those are the states that were stable in r²SCAN or might become so, and the hybrid hasn't tested any other charge. The valence-band top is the perfect cell's highest level, moved by r²SCAN's step from its k-point to the true top, and the gap of 5.5 eV is DD-RSH-CAM's by our DFT code. DD-RSH-CAM's share of exact exchange falls from 100% at short range to 28% at long range, which is the inverse of the crystal's electronic permittivity, and is half way between at 0.4 Å.", "A charge more negative than 0 would be unusual for this defect, and isn't counted.", "Only its likeliest places were calculated, so a lower one may have been missed. Only the nearest neighbours are listed, so longer bonds may be left out.", "The remaining notes are on the crystal's structure and ground state.", "The gap in r²SCAN is typically 20 to 30% too narrow, by our tests."], "caution": "Some of these results are doubtful; see the notes after them.", "structure": {"cell": {"a": 8.117, "b": 10.099, "c": 6.164}, "sites": [["Li", "4c", 0.0045, 0.25, 0.0479], ["Li", "8d", 0.17, 0.5095, 0.6039], ["B", "4c", 0.3809, 0.25, 0.8824], ["S", "4c", 0.2976, 0.25, 0.1584], ["S", "8d", 0.078, 0.5939, 0.2417]], "relaxed_in": "r²SCAN", "starting_structure": "a measured one from the Crystallography Open Database"}, "values": {"host_band_gap_eV": 5.45, "stable_charges": [1, 0], "further_charges_may_be_stable": true, "transition_levels": [{"charges": "+1/0", "above_valence_band_eV": 4.14, "below_conduction_band_eV": 1.32}]}, "ground_state": {"method": "r²SCAN", "program": "our DFT code", "energy_above_hull_meV_per_atom": 0, "magnetic_order": "none"}, "notes_on_the_results": {"notes": ["As the Fermi level rises through the gap, the defect's charge seems to go from +1 to 0, then −1. (+1/0) lies 4.14 eV above the valence-band top and 1.32 eV below the conduction-band bottom. (0/−1) isn't settled, and came out 4.34 eV above the valence-band top and 1.12 eV below the conduction-band bottom.", "Counting from the valence-band top, the study from r²SCAN's energies, in HSE06's gap of 4.1 eV, has (+1/0) at 2.83 eV. That puts (+1/0) 1.30 eV below HSE06's conduction-band bottom. That study's energy at a charge of 0 isn't plain r²SCAN's, whose self-interaction tends to spread a carrier. The trapped electron's energy is taken from its orbital, as calculated in the same structure without that carrier. Not all of that study's levels are settled.", "At a charge of +1, it has 4 S at 2.41 to 2.51 Å and 3 Li at 2.82 to 2.92 Å, and one Li atom has moved 1.4 Å away from it. At a charge of 0, with one unpaired electron and 64% of the atoms' spin on one B, it has 4 S at 2.42 to 2.56 Å and 2 Li at 2.78 to 2.87 Å, and one Li atom has moved 1.5 Å away from it. At a charge of −1, it has 4 S at 2.31 to 2.49 Å, 2 B at 2.55 to 2.71 Å and 1 Li at 2.59 Å, and 2 B atoms have moved 1.2 to 1.3 Å off their sites.", "With self-interaction taken out, the study in r²SCAN traps an electron 1.30 eV from the conduction-band bottom, at a charge of 0. Methods can differ by half an eV or more on such a carrier, even on one structure.", "At a charge of −1 the defect has more electrons than its kind usually holds. The extra electrons may be trapped on the host's atoms beside it, and no run shows whether they would be lower if trapped far away.", "No starting structure put a second electron into the first one's distortion, so a state with two may lie lower than any here, which would deepen its level or add one.", "The remaining notes are on the crystal's structure and ground state.", "Only estimates put some other structures of this formula higher, so one may still be lower. They rest partly on a stored DFT result in ABINIT's r²SCAN, shifted by a fit to the scale of our DFT code's r²SCAN, and partly on a structure that a learned potential relaxed, and DFT didn't."], "on_the_method": {"known_error": "This sort of defect wasn't checked systematically, but donors' levels deeper than 0.1 eV were 0.4 eV from measured ones on average, and anion vacancies' 0.2 eV."}}, "run_times": {"this_property": ["Our DFT code, r²SCAN DFPT permittivity and Born charges with their ground state (28 atoms, 24 k-points, further k-points of its own for the field's response): 14 s on 16 vCPUs (AMD EPYC).", "Our DFT code, RPA@r²SCAN dielectric matrix at one q-point with its ground state (28 atoms, 2 k-points, 2,108 empty bands, 100 eV screening cutoff): 87 s on 16 vCPUs (AMD EPYC).", "Our DFT code, DD-RSH-CAM single point (28 atoms, 12 k-points): 72 s on 16 vCPUs (AMD EPYC).", "Our DFT code, DD-RSH-CAM's screened stand-in single point with band energies (28 atoms, 12 k-points, bands at 4 k-points): 2.2 min on 16 vCPUs (AMD EPYC).", "Our DFT code, r²SCAN single point (28 atoms, 24 k-points): 9 s on 4 vCPUs (AMD EPYC).", "Our DFT code, HSE06 single point with band energies (28 atoms, 12 k-points, bands at 4 k-points): 93 s on 16 vCPUs (AMD EPYC).", "Our DFT code, r²SCAN single point with band energies (28 atoms, 54 k-points, bands at 4 k-points): 5 s on 16 vCPUs (AMD EPYC).", "Our DFT code, r²SCAN DFPT Γ-point phonons, permittivity and Born charges with their ground state (28 atoms, 24 k-points, further k-points of its own for the field's response): 48 s on 16 vCPUs (AMD EPYC).", "pydefect, finite-size charge corrections, 15 runs: 2 to 8 s each on 4 vCPUs (AMD EPYC), summing to 58 s.", "Its runs, timed or not, include those on the perfect crystal, and the semilocal search for the defect's structures."]}}